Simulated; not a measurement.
{"formula": "Y2MnRu3", "space_group": "R-3m", "property": "relaxed structure and formation energy", "method": {"name": "r²SCAN", "program": "dft", "known_error": "On magnetic metals in our tests, it missed measured formation enthalpies by 0.08 eV per atom and volumes by 2% on average. Its competing phases and elements may have used any of our builds. Put on one zero, their energies agreed within 0.13 meV per atom in nine of ten, but about one magnetic run in fifty ended in another state."}, "notes": ["A learned potential took the relaxation's first steps, and DFT finished it. No distortion of lower symmetry was looked for, except any that an order of spins or orbitals brings, so the crystal may be unstable against one.", "The hull is built from a list of measured and predicted phases of these elements, in the same method. Most of those were relaxed by a learned potential and then loosely by DFT, which in a few left the potential's cell as it was.", "In our tests the cohesive energies of 22 transition metals missed by 0.4 eV per atom on average, and a compound carries its elements' errors in proportion.", "The states at the Fermi level are averaged over about 0.1 eV.", "The formation energy is relative to hcp Y (ferromagnetic in r²SCAN, unlike the real metal; the moments lower that metal by about 40 meV per Y atom), antiferromagnetic δ-Mn (lower in r²SCAN than its usual form) and hcp Ru.", "Our list of phases has no other structure of this formula, so none was compared.", "r²SCAN can give a metal moments that are too large, or that the real one lacks, and can choose the wrong order."], "values": {"formation_energy_eV_per_atom": -0.308, "energy_above_hull_meV_per_atom": 0, "cohesive_energy_eV_per_atom": 5.37, "band_gap_eV": 0.0, "states_at_fermi_level_per_eV_per_atom": 0.78, "unenhanced_sommerfeld_coefficient_mJ_per_K2_per_mol_of_atoms": 1.84, "density_g_per_cm3": 8.32, "volume_Å3_per_atom": 17.83, "magnetic_order": "ferromagnetic", "kind_of_order_is_decided_in_this_method": true, "net_moment_μB_per_formula_unit": 2.4, "dimensions_of_bonding": 3, "is_polar": false, "nearest_neighbours_Å": {"Mn–Ru": 2.65, "Y–Ru": 3.12}, "neighbours": {"Y": "9 Ru at 3.12 Å, 3 Mn at 3.15 Å and 4 Y (1 at 3.18 and 3 at 3.29 Å)", "Mn": "6 Ru at 2.65 Å and 6 Y at 3.15 Å [icosahedron]", "Ru": "2 Mn at 2.65 Å, 4 Ru at 2.68 Å and 6 Y at 3.12 Å [icosahedron]"}, "lowest_mixture_of_other_formulas": [{"formula": "Y3Mn2Ru4", "space_group": "P-1", "share_of_atoms": 0.75, "formation_energy_eV_per_atom": -0.303, "structure_is_by_analogy": true}, {"formula": "YRu2", "space_group": "P6_3/mmc", "share_of_atoms": 0.25, "formation_energy_eV_per_atom": -0.314, "structure_is_from": "the Materials Project"}], "energy_above_that_mixture_meV_per_atom": -2}, "structure": {"cell": {"a": 5.362, "c": 12.888}, "sites": [["Y", "6c", 0, 0, 0.3765], ["Mn", "3a", 0, 0, 0], ["Ru", "9d", 0.5, 0, 0.5]], "relaxed_in": "r²SCAN", "before_relaxation": {"source": "a calculated one from the Alexandria database", "space_group": "R-3m", "cell": {"a": 5.389, "c": 12.784}, "sites": [["Y", "6c", 0, 0, 0.3755], ["Mn", "3a", 0, 0, 0], ["Ru", "9d", 0.5, 0, 0.5]]}}, "notes_on_the_results": {"notes": ["The relaxed crystal is itself among the listed phases, one built by analogy with a form of Y₂NiRu₃."]}, "run_times": {"relaxation_and_ground_state": ["The learned potential PET-OMat, first guess at the structure, which DFT may not use (6 atoms): 8 s on 4 vCPUs (Intel Xeon).", "r²SCAN single point (6 atoms, 108 k-points, spin-polarised): 13 s on 4 vCPUs (AMD EPYC).", "r²SCAN relaxation, 5 runs (spin-polarised): from 12 s (6 atoms, 7×7×7 k-mesh, 6 steps) to 34 s (12 atoms, 500 k-points, 5 steps) on 16 vCPUs (AMD EPYC), summing to 1.9 min.", "r²SCAN single point, 5 runs (spin-polarised): from 7 s (6 atoms, 432 k-points, light settings) to 22 s (6 atoms, 1,024 k-points) on 4 vCPUs (AMD EPYC), summing to 61 s.", "r²SCAN single point, 4 runs (spin-polarised): from 15 s (12 atoms, 216 k-points, light settings) to 36 s (24 atoms, 128 k-points, light settings) on 16 vCPUs (AMD EPYC), summing to 86 s.", "r²SCAN single point with band energies (6 atoms, 1,024 k-points, bands at 209 k-points, spin-polarised): 17 s on 16 vCPUs (AMD EPYC).", "Together these used 64 vCPU-minutes."]}}